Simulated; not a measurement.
{"formula": "YFeCoB2", "space_group": "I-4m2", "property": "plasma frequency and Fermi velocity", "method": {"name": "r²SCAN", "program": "The DFT code and BoltzTraP2 26.3.1", "known_error": "In our tests on 28 metals, its plasma frequencies missed the measured ones by 13% in the median and were mostly too high, most of all in the magnets Fe and FeSn, at 1.7 and 2.6 times the measured."}, "notes": ["BoltzTraP2 interpolated the bands from 330 irreducible k-points. The sums over the Fermi surface are at 300 K, without spin–orbit coupling. The plasma frequency is Drude's, unscreened. All electrons are taken to have one mean free path λ, which isn't calculated. Correlations that make electrons heavier are left out.", "The remaining notes are on the crystal's structure and ground state.", "r²SCAN puts the magnetic metals Cr, Fe and Co too low in energy beside many of their compounds, so one that has been made can seem unstable, most of all where that element is among its competing phases."], "structure": {"cell": {"a": 3.597, "c": 9.277}, "sites": [["Y", "2a", 0, 0, 0], ["Fe", "2c", 0, 0.5, 0.25], ["Co", "2d", 0, 0.5, 0.75], ["B", "4e", 0, 0, 0.3363]], "relaxed_in": "r²SCAN", "starting_structure": "a calculated one from the Open Quantum Materials Database"}, "values": {"plasma_frequency_eV": 2.43, "rms_fermi_velocity_1e5_m_per_s": 3.67, "resistivity_times_mean_free_path_1e-16_ohm_m2": 31.7, "lowest_plasma_frequency_eV": 1.89, "highest_plasma_frequency_eV": 2.65, "resistivity_times_mean_free_path_along_best_axis_1e-16_ohm_m2": 27.2, "resistivity_times_mean_free_path_along_worst_axis_1e-16_ohm_m2": 47.3}, "ground_state": {"method": "r²SCAN", "program": "dft", "energy_above_hull_meV_per_atom": 49, "magnetic_order": "none"}, "notes_on_the_results": {"notes": ["The plasma frequency is 2.65 eV in the ab plane and 1.89 along c, with a root mean square of 2.43. On their own k-mesh, these sums have 0.20 states per eV and atom at the Fermi level.", "The resistivity times λ is 27.2 × 10⁻¹⁶ Ω m² in the ab plane and 47.3 along c, with a harmonic mean of 31.7."]}, "run_times": {"this_property": ["r²SCAN single point with band energies, 3 runs (5 atoms, 864 k-points): from 9 s (bands at 117 k-points) to 16 s (bands at 320 k-points) on 4 vCPUs (AMD EPYC), summing to 39 s.", "BoltzTraP2, band interpolation and Boltzmann transport, 2 runs (5 atoms, 5 bands): 5 s (117 irreducible k-points) and 5 s (330 irreducible k-points) on 4 vCPUs (AMD EPYC).", "Together these used 3.3 vCPU-minutes."]}}